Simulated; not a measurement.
{"step": "Al(acac)I2* → Al(acac)I* + I*", "abbreviations": {"acac": "acetylacetonate, C5H7O2"}, "face": "η₂-CuAl(001)", "about": "Part of a network of reactions for the thermal atomic layer deposition of CuAl on itself. The slab was cut from the crystal at rev-vdW-DF2's lattice (a = 12.064, b = 4.085, c = 6.914 Å), and is 11.3 Å thick, with its lowest 70% of atoms held and Al and Cu outermost. That cell is monoclinic, with β = 124.9°. In rev-vdW-DF2 it had the lowest surface energy of 43 endings of 6 low-index faces that aren't polar, each in its smallest cell, at chemical potentials midway between those of the film's equilibria with its two neighbouring solids. In rev-vdW-DF2's tests of this slab with Cl, CO and an adatom, a finer k-mesh than the energies' moved an energy of adsorption by up to 0.02 eV (1.6%), a wider cell (where the site was the same) by 0.01 eV (1.1%), and more held layers by 0.05 eV (3.6%), where the percentages are of those energies' mean size. The film is taken to be this form of the crystal, though it may grow in another, or be amorphous.", "method": "Plane-wave PAW DFT in our DFT code. rev-vdW-DF2 made the structures and vibrations, from starts that learned potentials proposed, and r²SCAN+rVV10, optB88-vdW and RPBE are single points on those structures. optB88-vdW is close kin to rev-vdW-DF2, so their agreement shows little, and RPBE has no dispersion, so it binds large fragments too weakly. A star marks what is adsorbed. Each fragment is alone in its cell on a clean face, where a film that grows is crowded and rough. Energies are electronic, with no zero-point energy unless they say so. The slab is Al72Cu66, with its lowest 96 atoms held, in a cell of 1.48 nm² by 30 Å, with a dipole correction. Its k-mesh is 2×2 shifted for structures and 3×3 shifted for energies, which are extrapolated from a Gaussian smearing of 0.2 eV. Each energy had a search for lower electronic states. rev-vdW-DF2's also tested for a magnet, and the other methods have spin only where it found one. Wavenumbers are with the slab held still, so by the reduced mass the stretch of a bond to one of its atoms is too low, by up to about half where that atom is much the lighter. Reactants and products are each at their lowest found, and apart, from runs that aren't among those timed here. Free molecules and solids were relaxed in rev-vdW-DF2 too, in cells and meshes of their own, and each method has one cutoff for them and the slab. Atoms count as bonded within 1.22 times the sum of their covalent radii plus 0.1 Å, and hollows of different stacking aren't told apart.", "search": "The learned potential PET-MAD began 18 scans and 40 guesses with the bonds half made, and refined the lowest, which it also tried at 24 other places. Another learned potential climbed from 32 copies of the lowest tops. DFT tried 4 of the lowest paths, and a lower one may exist. Moves between sites and conformers are taken to be faster than the step. One calculator jumped between all these structures, which is the likely cause of any warning on its trajectory's energy.", "known_errors": ["Against 15 barriers of small molecules on Ru, Rh, Ir and NiAl, derived from measurements (three are those of functionals that match molecular beams, one of them RPBE), the mean absolute error was 0.41 eV (46% of the mean size) in rev-vdW-DF2, 0.50 (55%) in r²SCAN+rVV10, 0.35 (39%) in optB88-vdW and 0.16 (18%) in RPBE. On average rev-vdW-DF2 put the 7 from the gas 0.56 eV (77%) too low, the 5 splittings on the surface 0.29 eV (31%) too low and the 3 recombinations 0.28 eV (22%) too high. In rev-vdW-DF2, 29 differences between them of over 0.2 eV (0.87 on average) were 58% off, and 86% had the right sign. So rev-vdW-DF2 missed our pass mark (0.2 eV and 25%, with differences under 50% off and 85% right in sign). RPBE met it. Trends between faces are barely tested. No measured case had a halogen, a precursor or a large ligand, or was on Mo or a silicide.", "In all 26 whole reactions that were checked against tabulated enthalpies (of metal halides, carbonyls and RuO₄), all four methods put the way from the gaseous precursor to the film too far uphill, by a mean 1.6 to 1.9 eV a molecule (47% to 57% of the mean size). Their spread doesn't show this error, and how it's shared among the steps is unknown.", "A random 162 steps were searched again on PET-MAD alone, about three times as hard and from another seed. In rev-vdW-DF2 its top was over 0.1 eV lower (about 14% of a typical barrier) in 24, and that much higher in 11. Only 10 of the lower ones were converged saddles that lead to the products, and those were at most 0.5 eV lower.", "As a test of the program alone, VASP made r²SCAN+rVV10 single points on the same structures for 1099 steps of smaller fragments without spin. Its barriers differed from our DFT code's by a mean 0.004 eV (0.6% of their mean size), and by at most 0.03."], "outcome": "The top is a saddle that was converged on DFT's forces, with a negative curvature along its mode. DFT relaxations from its two sides gave the structures before and after it. Those could stop at 0.05 eV/Å, so either may be a shelf and no true minimum.", "top_above_the_reactants_eV": {"rev-vdW-DF2": 0.06, "r²SCAN+rVV10": 0.1, "optB88-vdW": 0.06, "RPBE": 0.08, "range": "0.04 eV, of values near zero (0.04 eV without RPBE)"}, "top_above_the_free_molecule_eV": {"rev-vdW-DF2": -2.31, "r²SCAN+rVV10": -2.42, "optB88-vdW": -2.53, "RPBE": -0.32, "range": "2.21 eV, 117% of their mean size (0.22 eV without RPBE)", "signs": "agree"}, "reaction_energy_eV": {"rev-vdW-DF2": -0.65, "r²SCAN+rVV10": -0.58, "optB88-vdW": -0.66, "RPBE": -0.78, "range": "0.20 eV, 30% of their mean size (0.08 eV without RPBE)", "signs": "agree"}, "rates": {"about": "By transition-state theory, at kT/h over the highest in free energy of the top and the two sides, with no tunnelling, diffusion or count of equivalent paths. Where two fragments meet, a constant is per site, and is to be multiplied by both coverages. The adsorbate's atoms vibrate harmonically on a rigid slab, with imaginary modes and those under 50 cm⁻¹ raised to that, which understates the entropy of what is loosely bound.", "°C": [200, 300, 400], "forward": {"rev-vdW-DF2_zero_point_change_to_the_top_eV": 0.0, "rev-vdW-DF2_prefactor_over_the_top_at_300_°C_per_s": "2.2e+12", "log10_rate_constant_per_s": {"rev-vdW-DF2": [11.7, 11.8, 11.9], "r²SCAN+rVV10": [11.4, 11.5, 11.7], "optB88-vdW": [11.7, 11.8, 11.9], "RPBE": [11.6, 11.7, 11.8], "range": [0.3, 0.3, 0.2], "range_without_RPBE": [0.3, 0.3, 0.2]}}, "backward": {"rev-vdW-DF2_zero_point_change_to_the_top_eV": -0.01, "rev-vdW-DF2_prefactor_over_the_top_at_300_°C_per_s": "1.3e+12", "log10_rate_constant_per_s": {"rev-vdW-DF2": [4.6, 6.0, 6.9], "r²SCAN+rVV10": [5.0, 6.3, 7.2], "optB88-vdW": [4.5, 5.8, 6.8], "RPBE": [3.1, 4.7, 5.8], "range": [1.9, 1.6, 1.4], "range_without_RPBE": [0.5, 0.5, 0.4]}}, "from_the_gas": {"about": "Of an ideal gas that is trapped at every collision, and then either leaves or takes this step, on 15 sites a nm².", "collisions_per_site_and_s_at_10_Pa": [4100.0, 3800.0, 3500.0], "log10_chance_per_collision": {"rev-vdW-DF2": [0.0, 0.0, 0.0], "r²SCAN+rVV10": [0.0, 0.0, 0.0], "optB88-vdW": [0.0, 0.0, 0.0], "RPBE": [-4.6, -5.1, -5.4], "range": [4.6, 5.1, 5.4], "range_without_RPBE": [0.0, 0.0, 0.0]}}}, "in_rev-vdW-DF2": {"apart": {"Al(acac)I2*": "O to 1 Al (×2); C to 1 Al; I to 1 Al", "Al(acac)I*": "Al to 2 Al and 1 Cu; O to 1 Al (×2); C to 1 Al", "I*": "I to 2 Al"}, "along_the_path": {"before": {"eV_against_the_top_on_the_structures_mesh": -0.05, "parting_Al1–I16_Å": 2.6, "bonded": "C to 1 Al; O to 1 Al (×2); I to 1 Al"}, "top": {"eV_against_the_top_on_the_structures_mesh": 0.0, "parting_Al1–I16_Å": 2.69, "bonded": "Al to 1 Al; C to 1 Al; O to 1 Al (×2); I to 1 Al"}, "after": {"eV_against_the_top_on_the_structures_mesh": -0.58, "parting_Al1–I16_Å": 3.93, "bonded": "Al to 1 Al and 1 Cu; C to 1 Al; O to 1 Al (×2); I to 2 Al"}}, "at_the_top": {"bonds_to_the_slab_Å": {"Al1–Al(s)": [3.08], "C6–Al(s)": [2.13], "O7–Al(s)": [1.86], "O15–Al(s)": [1.93], "I16–Al(s)": [2.77]}, "own_bonds_Å": {"C2–C6": 1.52, "Al1–O7": 1.83, "C6–O7": 1.51, "C6–C8": 1.48, "C8–C10": 1.35, "C10–C11": 1.49, "Al1–O15": 1.83, "C10–O15": 1.43, "Al1–I16": 2.69, "Al1–I17": 2.52}, "bader_charge_e": -1.76, "bader_charges_e": {"Al1": 2.24, "C2": 0.03, "C6": -0.13, "O7": -1.46, "C8": -0.06, "C10": 0.34, "C11": 0.04, "O15": -1.44, "I16": -0.73, "I17": -0.7}, "work_function_eV": {"clean": 4.1, "with_it": 4.24}, "largest_move_of_a_slab_atom_Å": 0.35, "wavenumbers_cm-1": "24i 28 42 53 82 90 100 104 118 157 188 207 226 242 252 260 308 338 363 387 405 476 548 576 610 691 718 816 831 911 987 1006 1014 1049 1129 1168 1268 1347 1362 1405 1410 1426 1438 1614 2915 2919 2961 2975 2994 3031 3061", "structure_Å": "Al1 0.00 0.00 2.63; C2 -0.81 3.67 2.87; H3 -1.76 3.83 2.33; H4 -0.34 4.65 3.04; H5 -1.04 3.20 3.84; C6 0.12 2.80 2.03; O7 -0.59 1.50 1.75; C8 1.43 2.56 2.65; H9 1.85 3.42 3.18; C10 2.21 1.45 2.63; C11 3.50 1.27 3.36; H12 4.26 0.79 2.71; H13 3.89 2.23 3.72; H14 3.35 0.59 4.22; O15 1.72 0.24 2.05; I16 0.28 -2.67 2.76; I17 -0.57 0.37 5.06; Al(s) -1.32 1.11 0.08; Al(s) 0.72 3.77 0.23; Al(s) 2.18 0.07 0.18; Al(s) -0.08 -2.85 0.02"}}, "notes": ["Whatever has over nine atoms other than H is in a wider cell than the rest. Each energy is taken against its own cell's clean slab.", "No barrier was sought between the gas and its adsorbed state."], "run_times": ["a search for a fragment's poses with the learned potential PET-MAD (155 atoms): 1,586 s on 16 vCPUs (Intel Xeon).", "a search for a step's saddles with the learned potential PET-MAD (155 atoms): 1,780 s on 16 vCPUs (AMD EPYC).", "rev-vdW-DF2 search for a saddle and its ends in our DFT code, with the learned potential PET-MAD choosing the steps, 2 runs (155 atoms): 827 to 2,722 s each on 16 vCPUs (AMD EPYC, Intel Xeon).", "rev-vdW-DF2 relaxation of a slab in our DFT code (138 atoms): 83 s on 16 vCPUs (AMD EPYC).", "rev-vdW-DF2 single point on a slab in our DFT code, with a search for lower electronic states, 2 runs (138 atoms): 58 to 892 s each on 16 vCPUs (AMD EPYC, Intel Xeon).", "r²SCAN+rVV10 single point on a slab in our DFT code, with a search for lower electronic states, 2 runs (138 to 155 atoms): 311 to 424 s each on 16 vCPUs (AMD EPYC).", "optB88-vdW single point on a slab in our DFT code, with a search for lower electronic states, 2 runs (138 to 155 atoms): 141 to 238 s each on 16 vCPUs (AMD EPYC, Intel Xeon).", "RPBE single point on a slab in our DFT code, with a search for lower electronic states, 2 runs (138 to 155 atoms): 166 to 220 s each on 16 vCPUs (Intel Xeon).", "searches for saddles and their ends with a learned potential, and not DFT (155 atoms): 12 s on one shared H100.", "a run of our DFT code that needed more memory (155 atoms): 905 s on 16 vCPUs (AMD EPYC).", "rev-vdW-DF2 single point on a slab in our DFT code, with a search for lower electronic states (155 atoms): 886 s on 32 vCPUs (AMD EPYC).", "rev-vdW-DF2 force constants of an adsorbate by finite differences in our DFT code, 3 runs (155 atoms): 1,053 to 1,653 s each on 16 vCPUs (AMD EPYC)."]}